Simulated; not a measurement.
{"formula": "AlAs", "space_group": "F-43m", "property": "the optical frequencies, with the atoms that move in each", "method": {"name": "lattice dynamics at Γ, starting from the crystal as relaxed in optB88-vdW", "program": "VASP 6.6.1", "run_in": "optB88-vdW", "as_run": ["VASP calculated the vibrations at Γ from displacements in optB88-vdW, for the relaxed crystal."], "in_general": "The harmonic frequencies at the zone centre of the primitive cell are calculated in the ground state's own method and magnetic order, for a metal or an insulator. They leave out the longitudinal shift, anharmonicity and the rest of the zone, so they can't show that a crystal is stable. Against 15 or more crystals' measurements, r²SCAN's and HSE06's highest frequency was typically 2 or 3% off, more if soft. Our DFT code gives the force constants, or VASP the forces on displaced atoms, from which our own scripts take them. The scripts impose the crystal's symmetry and the acoustic sum rule, and find the modes."}, "notes": ["VASP calculated the vibrations at Γ from displacements in optB88-vdW, for the relaxed crystal."], "structure": {"cell": {"a": 5.712}, "sites": [["Al", "4a", 0, 0, 0], ["As", "4c", 0.25, 0.25, 0.25]], "relaxed_in": "optB88-vdW", "starting_structure": "a measured one from the Crystallography Open Database"}, "values": {"lowest_optical_vibration_at_Γ_in_cm⁻¹": 348, "highest_vibration_at_Γ_without_the_longitudinal_shift_in_cm⁻¹": 348}, "notes_on_the_results": {"notes": ["Optical vibrations at Γ in cm⁻¹: 348 (×3). Its kinetic energy is 74% Al and 26% As. In a polar crystal these are the transverse frequencies.", "Each element's frequency in cm⁻¹, if one of its atoms moved in every primitive cell, all in step, with the other atoms held, as a root mean square over sites and directions: Al 298 and As 179. The root mean square of all the frequencies at Γ, with the three acoustic ones as zero, is 246 cm⁻¹."]}, "run_times": {"this_calculation": ["VASP, optB88-vdW forces in one displaced cell for Γ phonons, 2 runs (2 atoms, 7×7×7 k-mesh): 24 s each on 16 vCPUs (AMD EPYC)."]}}